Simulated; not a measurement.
{"material": "In(101) on BeAl₂O₄(101) (olivine structure)", "family": "metal films on oxides and halides", "design": {"metal": "In(101)", "substrate": "BeAl2O4(101)"}, "interface": "In(101) on BeAl₂O₄(101) (olivine structure)", "metal_structure": "body-centred tetragonal", "model": "A clean film on a clean face, at 0 K. It is strained to a common cell with at least six of its atoms to a layer, and never to a smaller one or a multiple of that, even where the two lattices match, so it usually meets the face at many different sites. The work of adhesion is the work to part them, or twice the metal's surface energy if that is less. The contact angle follows from it by the Young–Dupré equation.", "method": "r²SCAN+rVV10 with PAW at 450 eV, in the DFT code. The learned potential PET-MAD searched for the face's reconstruction and the film's placing, and DFT relaxed the lowest that it found, with the ceramic's lower half held and the film's outer layers rigid. There is no dipole correction. Each material's crystal and surface energy, and an insulator's band edges, were calculated once beforehand, and aren't among this design's timed runs.", "check_against_measurements": {"summary": "The work of adhesion was compared with published wetting, mostly read at second hand (Harding 1970, Ogino 1973, Li 1992, Gladkikh 2015, and others). Nearly all is of liquid drops, whose works were divided by 0.78, the median ratio of the liquids' measured tensions to the calculated surface energies. On 46 pairs, changes were 0.73 J/m² off, against 0.84 for predicting none, but changes of substrate alone were no better than predicting none, and Fe, Co and Ni on silica came out about 1 J/m² too low. So the least change is supported only for a change of metal. A single contact angle, fitted to all pairs, does better, at 0.60. Pairs that reacted in the laboratory were left out, though some are allowed here, such as Ti on MgO. The angle was not scored, and the height and the barrier are unchecked. Three pairs that were found later, on Y₂O₃ and BaTiO₃, were missed by 0.4 to 0.6 J/m², and leave those figures nearly as they are. Only 16 of the listed crystals were compared, so the rest are unchecked, as are films of Sb, Bi and compounds.", "properties": {"work of adhesion": {"bar": "missed, with an error in a change of 0.73 J/m² where at most 0.45 was allowed, and 73% of signs right where 80% were needed", "least_change_taken_as_resolved": "0.8 J/m²"}}, "failed": {"a work of adhesion's change between two substrates": "an error in a change of 0.68 J/m², against a bar of 0.45 and 0.60 for predicting no change"}}, "work_of_adhesion_J_per_m2": 0.7, "work_to_part_J_per_m2": 0.7, "work_to_part_before_sides_relax_J_per_m2": 1.31, "work_to_part_by_PET_MAD_J_per_m2": 0.41, "given_back_as_sides_relax_J_per_m2": {"film": 0.23, "ceramic": 0.39}, "contact_angle_degrees": 70, "metal_surface_energy_J_per_m2": 0.52, "ceramic_surface_energy_mean_of_both_faces_J_per_m2": 2.5, "first_layer_above_highest_ceramic_atom_angstrom": 1.73, "first_layer_to_nearest_ceramic_atom": {"In–Be": {"least_angstrom": 2.51, "mean_angstrom": 3.58, "film_atoms": 6, "film_atoms_near_the_least": 1, "near_means_within_angstrom": 0.35}, "In–O": {"least_angstrom": 2.33, "mean_angstrom": 3.08, "film_atoms": 6, "film_atoms_near_the_least": 2, "near_means_within_angstrom": 0.35}, "In–Al": {"least_angstrom": 3.27, "mean_angstrom": 3.87, "film_atoms": 6, "film_atoms_near_the_least": 1, "near_means_within_angstrom": 0.35}}, "in_the_top_angstrom_of_a_cell_of_the_bare_face": "2 Be and 4 O", "area_angstrom2": 56.7, "film_principal_strains": [0.0377, -0.0417], "angle_as_laid_between_film_shortest_in_plane_bond_and_face_shortest_repeat_degrees": 32.3, "k_mesh": [5, 3, 1], "electron_barrier_with_HSE06_edges_eV": 4.11, "ceramic_HSE06_gap_on_its_mesh_eV": 8.39, "barrier_range_over_the_middle_atoms_eV": 0.54, "barrier_definition": "The bulk's HSE06 conduction edge, lined up on the electrostatic potential at the slab's middle atoms, less the slab's r²SCAN+rVV10 Fermi level. The range is the span of those atoms' line-ups. That span is between single sites of a thin, relaxed slab, and isn't the mean's error. In 173 test designs the innermost atoms alone moved the mean by at most about 0.25 eV.", "bulk_HSE06_and_r2SCAN_edges_seconds_on_16_CPUs": 66, "crystals": ["BeAl₂O₄ is indexed in Pnma, with a = 9.386 Å, b = 5.464 Å, c = 4.415 Å, as DFT relaxed it. It started from the Crystallography Open Database's entry 9005861, which PET-MAD relaxed first."], "structure_relaxed_by_PET_MAD": {"cell_angstrom": [[0.0, 5.464, 0.0], [-10.372, 0.0, 0.0], [0.0, 0.0, 33.287]], "elements": ["Be", "O", "O", "Be", "O", "O", "Al", "Al", "O", "O", "O", "O", "Al", "Al", "Al", "Al", "O", "O", "O", "O", "Al", "Al", "O", "O", "Be", "O", "O", "Be", "Be", "O", "O", "Be", "O", "O", "Al", "Al", "O", "O", "O", "O", "Al", "Al", "Al", "Al", "O", "O", "O", "O", "Al", "Al", "O", "O", "Be", "O", "O", "Be", "Be", "O", "O", "Be", "O", "O", "Al", "Al", "O", "O", "O", "O", "Al", "Al", "Al", "Al", "O", "O", "O", "O", "Al", "Al", "O", "O", "Be", "O", "O", "Be", "In", "In", "In", "In", "In", "In", "In", "In", "In", "In", "In", "In", "In", "In", "In", "In", "In", "In", "In", "In", "In", "In", "In", "In"], "positions_angstrom": [[-4.685, 1.367, 5.5], [-4.823, 5.427, 5.797], [-4.823, 2.772, 5.797], [-7.535, 1.367, 6.229], [-9.052, 1.366, 6.188], [-9.594, 4.098, 6.244], [-0.918, 4.098, 6.787], [-5.936, 4.099, 6.508], [-2.63, 4.099, 6.742], [-2.621, 1.367, 6.972], [-7.116, 0.022, 6.949], [-7.116, 2.711, 6.95], [-9.011, 5.452, 7.374], [-9.011, 2.744, 7.374], [-3.685, 5.45, 7.411], [-3.685, 2.748, 7.412], [-0.466, 5.404, 7.964], [-0.466, 2.792, 7.964], [-4.872, 4.099, 7.986], [-4.85, 1.367, 8.235], [-1.513, 1.366, 8.574], [-6.643, 1.367, 8.639], [-8.539, 1.366, 8.664], [-8.842, 4.098, 8.751], [-0.083, 4.098, 8.95], [-2.877, 0.082, 9.176], [-2.877, 2.651, 9.176], [-5.576, 4.098, 9.389], [-3.826, 1.367, 9.554], [-6.537, 5.368, 9.787], [-6.537, 2.829, 9.787], [-9.226, 1.366, 10.092], [-0.539, 1.366, 10.186], [-0.815, 4.098, 10.292], [-2.761, 4.098, 10.375], [-7.964, 4.098, 10.407], [-4.586, 4.098, 10.731], [-4.471, 1.366, 10.99], [-8.955, 0.085, 11.11], [-8.955, 2.647, 11.11], [-0.453, 0.0, 11.482], [-0.453, 2.732, 11.482], [-5.639, 0.0, 11.482], [-5.639, 2.732, 11.482], [-2.326, 5.378, 11.899], [-2.326, 2.819, 11.9], [-6.794, 4.098, 11.986], [-6.687, 1.366, 12.247], [-3.322, 1.366, 12.559], [-8.516, 1.366, 12.584], [-0.089, 1.366, 12.681], [-0.362, 4.098, 12.793], [-2.042, 4.099, 12.886], [-4.741, 0.095, 13.198], [-4.74, 2.635, 13.198], [-7.453, 4.097, 13.415], [-5.707, 1.365, 13.586], [-8.396, 5.388, 13.804], [-8.396, 2.805, 13.805], [-0.822, 1.366, 14.018], [-2.442, 1.367, 14.233], [-2.723, 4.099, 14.334], [-4.634, 4.096, 14.346], [-9.76, 4.098, 14.395], [-6.43, 4.097, 14.754], [-6.398, 1.365, 15.006], [-0.446, 0.069, 15.026], [-0.446, 2.665, 15.024], [-2.287, 0.015, 15.573], [-2.287, 2.723, 15.572], [-7.583, -0.013, 15.57], [-7.584, 2.743, 15.573], [-4.138, 5.426, 16.034], [-4.141, 2.778, 16.034], [-8.699, 4.098, 15.974], [-8.631, 1.366, 16.306], [-5.282, 1.367, 16.452], [-10.355, 1.368, 16.2], [-1.706, 1.37, 16.746], [-2.183, 4.101, 16.811], [-3.78, 4.102, 16.917], [-6.478, 0.027, 17.163], [-6.48, 2.697, 17.167], [-6.192, 4.093, 17.712], [-7.523, 6.807, 18.848], [-8.792, 9.538, 19.843], [-10.548, 6.803, 20.061], [-11.83, 9.544, 19.02], [-13.503, 6.819, 19.334], [-4.506, 9.56, 19.62], [-7.161, 9.925, 22.465], [-8.84, 7.175, 22.516], [-10.849, 9.844, 22.448], [-12.71, 7.17, 22.445], [-14.316, 9.923, 22.468], [-5.694, 7.134, 21.426], [-5.581, 10.88, 25.088], [-7.31, 8.148, 25.088], [-9.038, 10.88, 25.088], [-10.767, 8.148, 25.088], [-12.496, 10.88, 25.088], [-14.225, 8.148, 25.088], [-7.478, 6.239, 27.787], [-9.206, 8.971, 27.787], [-10.935, 6.239, 27.787], [-12.664, 8.971, 27.787], [-14.393, 6.239, 27.787], [-5.749, 8.971, 27.787]]}, "structure_relaxed_by_DFT": {"cell_angstrom": [[0.0, 5.464, 0.0], [-10.372, 0.0, 0.0], [0.0, 0.0, 33.287]], "elements": ["Be", "O", "O", "Be", "O", "O", "Al", "Al", "O", "O", "O", "O", "Al", "Al", "Al", "Al", "O", "O", "O", "O", "Al", "Al", "O", "O", "Be", "O", "O", "Be", "Be", "O", "O", "Be", "O", "O", "Al", "Al", "O", "O", "O", "O", "Al", "Al", "Al", "Al", "O", "O", "O", "O", "Al", "Al", "O", "O", "Be", "O", "O", "Be", "Be", "O", "O", "Be", "O", "O", "Al", "Al", "O", "O", "O", "O", "Al", "Al", "Al", "Al", "O", "O", "O", "O", "Al", "Al", "O", "O", "Be", "O", "O", "Be", "In", "In", "In", "In", "In", "In", "In", "In", "In", "In", "In", "In", "In", "In", "In", "In", "In", "In", "In", "In", "In", "In", "In", "In"], "positions_angstrom": [[-4.685, 1.367, 5.5], [-4.823, 5.427, 5.797], [-4.823, 2.772, 5.797], [-7.535, 1.367, 6.229], [-9.052, 1.366, 6.188], [-9.594, 4.098, 6.244], [-0.918, 4.098, 6.787], [-5.936, 4.099, 6.508], [-2.63, 4.099, 6.742], [-2.621, 1.367, 6.972], [-7.116, 0.022, 6.949], [-7.116, 2.711, 6.95], [-9.011, 5.452, 7.374], [-9.011, 2.744, 7.374], [-3.685, 5.45, 7.411], [-3.685, 2.748, 7.412], [-0.466, 5.404, 7.964], [-0.466, 2.792, 7.964], [-4.872, 4.099, 7.986], [-4.85, 1.367, 8.235], [-1.513, 1.366, 8.574], [-6.643, 1.367, 8.639], [-8.539, 1.366, 8.664], [-8.842, 4.098, 8.751], [-0.083, 4.098, 8.95], [-2.877, 0.082, 9.176], [-2.877, 2.651, 9.176], [-5.576, 4.098, 9.389], [-3.826, 1.367, 9.554], [-6.537, 5.368, 9.787], [-6.537, 2.829, 9.787], [-9.226, 1.366, 10.092], [-0.539, 1.366, 10.186], [-0.815, 4.098, 10.292], [-2.761, 4.098, 10.375], [-7.964, 4.098, 10.407], [-4.586, 4.098, 10.731], [-4.471, 1.366, 10.99], [-8.955, 0.085, 11.11], [-8.955, 2.647, 11.11], [-0.453, 0.0, 11.482], [-0.453, 2.732, 11.482], [-5.639, 0.0, 11.482], [-5.639, 2.732, 11.482], [-2.327, 5.378, 11.878], [-2.326, 2.816, 11.878], [-6.8, 4.097, 11.975], [-6.692, 1.365, 12.229], [-3.324, 1.365, 12.56], [-8.516, 1.364, 12.596], [-0.092, 1.365, 12.678], [-0.366, 4.097, 12.786], [-2.049, 4.096, 12.874], [-4.743, 0.091, 13.182], [-4.743, 2.636, 13.182], [-7.458, 4.094, 13.41], [-5.71, 1.364, 13.574], [-8.406, 5.382, 13.79], [-8.405, 2.806, 13.791], [-0.811, 1.362, 14.03], [-2.437, 1.362, 14.208], [-2.722, 4.095, 14.308], [-4.638, 4.096, 14.359], [-9.772, 4.094, 14.402], [-6.44, 4.093, 14.737], [-6.413, 1.359, 14.974], [-0.452, 0.064, 15.028], [-0.452, 2.659, 15.028], [-2.296, 0.007, 15.555], [-2.297, 2.717, 15.553], [-7.592, -0.017, 15.565], [-7.592, 2.736, 15.568], [-4.157, 5.413, 15.971], [-4.156, 2.772, 15.97], [-8.707, 4.092, 15.966], [-8.643, 1.359, 16.27], [-5.293, 1.36, 16.409], [-10.374, 1.361, 16.229], [-1.744, 1.362, 16.721], [-2.2, 4.093, 16.786], [-3.806, 4.092, 16.89], [-6.479, 0.019, 17.129], [-6.48, 2.687, 17.13], [-6.156, 4.083, 17.69], [-7.43, 6.778, 18.882], [-8.728, 9.497, 19.818], [-10.451, 6.743, 19.866], [-11.791, 9.494, 18.976], [-13.454, 6.777, 19.441], [-4.423, 9.512, 19.512], [-7.158, 9.932, 22.409], [-8.91, 7.18, 22.419], [-10.857, 9.877, 22.338], [-12.587, 7.226, 22.383], [-14.278, 9.961, 22.338], [-5.692, 7.159, 21.467], [-5.575, 10.911, 24.986], [-7.303, 8.179, 24.986], [-9.032, 10.911, 24.986], [-10.761, 8.179, 24.986], [-12.49, 10.911, 24.986], [-14.218, 8.179, 24.986], [-7.471, 6.269, 27.686], [-9.2, 9.001, 27.686], [-10.929, 6.269, 27.686], [-12.658, 9.001, 27.686], [-14.386, 6.269, 27.686], [-5.743, 9.001, 27.686]]}, "notes_on_the_results": {"warnings": ["The ceramic's top, from which the height is taken, is at its highest Be, and 0.22 Å above the bare face's. Of the atoms in its outer 1 Å, 2 of 2 Be have risen by 0.15 to 0.22 Å. The rest have kept their heights within 0.1 Å."]}, "run_times": ["search of a film's placings with PET-MAD (108 atoms): 97 s on 16 vCPUs (AMD EPYC).", "r²SCAN+rVV10 relaxation of a slab, 5 runs (24 to 108 atoms): 41 to 248 s each on 16 vCPUs (AMD EPYC).", "r²SCAN+rVV10 levels of a slab (108 atoms): 144 s on 16 vCPUs (Intel Xeon)."]}